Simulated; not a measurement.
{"formula": "Ba3Cu2O5", "space_group": "Immm", "property": "effective masses", "method": {"name": "r²SCAN without spin–orbit coupling or phonons, as the bare bands' conductivity masses, averaged over each edge's carriers at 300 K", "program": "The DFT code and BoltzTraP2 26.3.1", "known_error": "We have no test on magnets or on bands as narrow as its electrons', whose masses depend strongly on the functional, and whose real carriers often hop as small polarons."}, "notes": ["A carrier's mass is the harmonic mean over directions.", "The distance to the next band is the least at one k-point, among the states within 0.1 eV of the edge.", "The moments are held in their order, which a real crystal may have lost at 300 K. Another order, even of nearly the same energy, can halve or double a heavy mass.", "Values are capped at 50 mₑ. A heavier mass is only rough, and the interpolation's noise can make it far too light.", "The remaining notes are on the crystal's structure and ground state.", "r²SCAN can choose the wrong magnetic order, or give one to a crystal that really has none."], "caution": "Some of these results are doubtful; see the notes after them.", "values": {"electron_mass_mₑ": 7.3, "electron_masses_by_direction_mₑ": {"along b": 2.6, "along c": 44, "along a": "over 50"}, "electron_density_of_states_mass_mₑ": 14, "effective_density_of_conduction_states_at_300_K_per_cm3": 1.4e+21, "distance_to_the_next_conduction_band_of_its_spin_eV": 0.25, "hole_mass_mₑ": 0.95, "hole_masses_by_direction_mₑ": {"along b": 0.33, "along c": 16, "along a": 26}, "hole_density_of_states_mass_mₑ": 5.3, "effective_density_of_valence_states_at_300_K_per_cm3": 3.1e+20, "distance_to_the_next_valence_band_of_its_spin_eV": 0.0}, "structure": {"cell": {"a": 3.806, "b": 4.063, "c": 21.002}, "sites": [["Ba", "2a", 0, 0, 0], ["Ba", "4i", 0, 0, 0.1845], ["Cu", "4i", 0, 0, 0.4065], ["O", "2c", 0.5, 0.5, 0], ["O", "4i", 0, 0, 0.3147], ["O", "4j", 0.5, 0, 0.095]], "relaxed_in": "r²SCAN", "starting_structure": "a calculated one, made by putting other elements into a structure from the Materials Project or the Crystallography Open Database and relaxing it with the learned potential PET-OMat"}, "ground_state": {"method": "r²SCAN", "program": "dft", "energy_above_hull_meV_per_atom": 26, "magnetic_order": "antiferromagnetic"}, "notes_on_the_results": {"notes": ["Electrons: 2.64 mₑ along b, 43.9 along c and 140 along a, with a harmonic mean of 7.34. Their density-of-states mass, with all bands and valleys, is 14.5 mₑ. At the edge's own wavevector, the next band of its spin lies 0.89 eV higher. Among the states within 0.1 eV of the edge, that vertical distance falls to about 0.25 eV.", "The gap of these bands, 0.90 eV, is well under HSE06's, 2.28, but HSE06 can overstate the gaps of such compounds, so either may be the nearer.", "The magnetic cell is twice as large as the crystal's primitive cell. That folds the bands, so the next band can be the same one, brought from another wavevector.", "The remaining notes are on the crystal's structure and ground state.", "Without a U, the gap in r²SCAN of a compound with moments on an open d shell can be several times too narrow."]}, "run_times": {"this_property": ["r²SCAN single point with band energies, 7 runs (20 atoms, 135 k-points, spin-polarised): from 45 s (bands at 62 k-points) to 2.9 min (bands at 269 k-points) on 16 vCPUs, summing to 14 min.", "BoltzTraP2, band interpolation and Boltzmann transport (20 atoms, 8 bands, 808 irreducible k-points): 27 s on 4 vCPUs (Intel Xeon).", "Together these used 3.8 vCPU-hours."]}}